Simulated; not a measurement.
{"step": "Zr(CH3)2(Cp)* → Zr(CH3)(Cp)* + CH3*", "abbreviations": {"Cp": "cyclopentadienyl, C5H5"}, "face": "D0₂₃-ZrAl₃(110)", "about": "Part of a network of reactions for the thermal atomic layer deposition of ZrAl3 on itself. The slab was cut from the crystal at rev-vdW-DF2's lattice (a = 4.007, c = 17.296 Å), and is 8.6 Å thick, with its lowest 57% of atoms held and Al outermost. In rev-vdW-DF2 it had the lowest surface energy of 26 endings of 5 low-index faces that aren't polar, each in its smallest cell, at chemical potentials midway between those of the film's equilibria with its two neighbouring solids. In rev-vdW-DF2's tests of this slab with Cl, CO and an adatom, a finer k-mesh than the energies' moved an energy of adsorption by up to 0.03 eV (1.9%), a wider cell (where the site was the same) by 0.01 eV (0.7%), and more held layers by 0.05 eV (3.6%), where the percentages are of those energies' mean size. The film is taken to be this form of the crystal, though it may grow in another, or be amorphous.", "method": "Plane-wave PAW DFT in our DFT code. rev-vdW-DF2 made the structures and vibrations, from starts that learned potentials proposed, and r²SCAN+rVV10, optB88-vdW and RPBE are single points on those structures. optB88-vdW is close kin to rev-vdW-DF2, so their agreement shows little, and RPBE has no dispersion, so it binds large fragments too weakly. A star marks what is adsorbed. Each fragment is alone in its cell on a clean face, where a film that grows is crowded and rough. Energies are electronic, with no zero-point energy unless they say so. The slab is Al66Zr18, with its lowest 48 atoms held, in a cell of 1.47 nm² by 27.5 Å, with a dipole correction. Its k-mesh is 2×2 shifted for structures and 3×3 shifted for energies, which are extrapolated from a Gaussian smearing of 0.2 eV. Each energy had a search for lower electronic states. rev-vdW-DF2's also tested for a magnet, and the other methods have spin only where it found one. Wavenumbers are with the slab held still, so by the reduced mass the stretch of a bond to one of its atoms is too low, by up to about half where that atom is much the lighter. Reactants and products are each at their lowest found, and apart, from runs that aren't among those timed here. Atoms count as bonded within 1.22 times the sum of their covalent radii plus 0.1 Å, and hollows of different stacking aren't told apart.", "search": "The learned potential PET-MAD began 18 scans and 40 guesses with the bonds half made, and refined the lowest, which it also tried at 24 other places. Another learned potential climbed from 32 copies of the lowest tops. DFT tried 4 of the lowest paths, and a lower one may exist. Moves between sites and conformers are taken to be faster than the step. One calculator jumped between all these structures, which is the likely cause of any warning on its trajectory's energy.", "known_errors": ["Against 15 barriers of small molecules on Ru, Rh, Ir and NiAl, derived from measurements (three are those of functionals that match molecular beams, one of them RPBE), the mean absolute error was 0.41 eV (46% of the mean size) in rev-vdW-DF2, 0.50 (55%) in r²SCAN+rVV10, 0.35 (39%) in optB88-vdW and 0.16 (18%) in RPBE. On average rev-vdW-DF2 put the 7 from the gas 0.56 eV (77%) too low, the 5 splittings on the surface 0.29 eV (31%) too low and the 3 recombinations 0.28 eV (22%) too high. In rev-vdW-DF2, 29 differences between them of over 0.2 eV (0.87 on average) were 58% off, and 86% had the right sign. So rev-vdW-DF2 missed our pass mark (0.2 eV and 25%, with differences under 50% off and 85% right in sign). RPBE met it. Trends between faces are barely tested. No measured case had a halogen, a precursor or a large ligand, or was on Mo or a silicide.", "In all 26 whole reactions that were checked against tabulated enthalpies (of metal halides, carbonyls and RuO₄), all four methods put the way from the gaseous precursor to the film too far uphill, by a mean 1.6 to 1.9 eV a molecule (47% to 57% of the mean size). Their spread doesn't show this error, and how it's shared among the steps is unknown.", "A random 162 steps were searched again on PET-MAD alone, about three times as hard and from another seed. In rev-vdW-DF2 its top was over 0.1 eV lower (about 14% of a typical barrier) in 24, and that much higher in 11. Only 10 of the lower ones were converged saddles that lead to the products, and those were at most 0.5 eV lower.", "As a test of the program alone, VASP made r²SCAN+rVV10 single points on the same structures for 1099 steps of smaller fragments without spin. Its barriers differed from our DFT code's by a mean 0.004 eV (0.6% of their mean size), and by at most 0.03."], "outcome": "The top is a saddle that was converged on DFT's forces, with a negative curvature along its mode. DFT relaxations from its two sides gave the structures before and after it. Those could stop at 0.05 eV/Å, so either may be a shelf and no true minimum.", "top_above_the_reactants_eV": {"rev-vdW-DF2": 0.28, "r²SCAN+rVV10": 0.32, "optB88-vdW": 0.26, "RPBE": 0.24, "range": "0.08 eV, 29% of their mean size (0.06 eV without RPBE)"}, "reaction_energy_eV": {"rev-vdW-DF2": -0.38, "r²SCAN+rVV10": -0.36, "optB88-vdW": -0.4, "RPBE": -0.57, "range": "0.21 eV, 49% of their mean size (0.04 eV without RPBE)", "signs": "agree"}, "rates": {"about": "By transition-state theory, at kT/h over the highest in free energy of the top and the two sides, with no tunnelling, diffusion or count of equivalent paths. Where two fragments meet, a constant is per site, and is to be multiplied by both coverages. The adsorbate's atoms vibrate harmonically on a rigid slab, with imaginary modes and those under 50 cm⁻¹ raised to that, which understates the entropy of what is loosely bound.", "°C": [200, 300, 400], "forward": {"rev-vdW-DF2_zero_point_change_to_the_top_eV": -0.02, "rev-vdW-DF2_prefactor_over_the_top_at_300_°C_per_s": "6.9e+12", "log10_rate_constant_per_s": {"rev-vdW-DF2": [10.1, 10.6, 10.9], "r²SCAN+rVV10": [9.6, 10.2, 10.6], "optB88-vdW": [10.2, 10.7, 11.1], "RPBE": [10.5, 10.9, 11.2], "range": [0.9, 0.7, 0.6], "range_without_RPBE": [0.6, 0.5, 0.5]}}, "backward": {"rev-vdW-DF2_zero_point_change_to_the_top_eV": -0.01, "rev-vdW-DF2_prefactor_over_the_top_at_300_°C_per_s": "2.0e+12", "log10_rate_constant_per_s": {"rev-vdW-DF2": [5.4, 6.6, 7.5], "r²SCAN+rVV10": [5.1, 6.4, 7.3], "optB88-vdW": [5.4, 6.6, 7.5], "RPBE": [3.7, 5.2, 6.3], "range": [1.7, 1.4, 1.2], "range_without_RPBE": [0.3, 0.2, 0.2]}}}, "in_rev-vdW-DF2": {"apart": {"Zr(CH3)2(Cp)*": "Zr to 5 Al; C to 1 Al (×2)", "Zr(CH3)(Cp)*": "Zr to 5 Al; C to 1 Al", "CH3*": "C to 1 Al"}, "along_the_path": {"before": {"eV_against_the_top_on_the_structures_mesh": -0.17, "parting_Zr1–C6_Å": 2.5, "bonded": "Zr to 5 Al; C to 1 Al (×2)"}, "top": {"eV_against_the_top_on_the_structures_mesh": 0.0, "parting_Zr1–C6_Å": 3.15, "bonded": "Zr to 5 Al; C to 1 Al (×2)"}, "after": {"eV_against_the_top_on_the_structures_mesh": -0.18, "parting_Zr1–C6_Å": 3.92, "bonded": "Zr to 5 Al; C to 1 Al (×2)"}}, "at_the_top": {"bonds_to_the_slab_Å": {"Zr1–Al(s)": [2.83, 2.95, 2.96, 3.02, 3.02], "C2–Al(s)": [2.2], "C6–Al(s)": [2.06]}, "own_bonds_Å": {"Zr1–C2": 2.47, "Zr1–C10": 2.55, "Zr1–C12": 2.55, "C10–C12": 1.43, "Zr1–C14": 2.53, "C12–C14": 1.42, "Zr1–C16": 2.52, "C14–C16": 1.42, "Zr1–C18": 2.53, "C10–C18": 1.43, "C16–C18": 1.42}, "bader_charge_e": -0.6, "bader_charges_e": {"Zr1": 1.38, "C2": -0.73, "C6": -0.68, "C10": -0.21, "C12": -0.15, "C14": -0.14, "C16": -0.14, "C18": -0.15}, "work_function_eV": {"clean": 4.21, "with_it": 3.77}, "largest_move_of_a_slab_atom_Å": 0.28, "wavenumbers_cm-1": "109i 49 60 68 76 104 110 127 170 181 262 273 279 288 298 343 409 507 549 588 593 599 628 768 783 797 818 826 874 884 992 994 1040 1050 1111 1128 1181 1238 1346 1356 1362 1378 1387 1400 1413 1419 2859 2918 2929 2994 2997 3069 3073 3128 3138 3146 3153", "structure_Å": "Zr1 0.00 0.00 1.43; C2 2.33 0.20 2.23; H3 2.24 1.28 2.39; H4 3.42 0.04 2.11; H5 2.11 -0.34 3.16; C6 0.99 -2.88 2.23; H7 1.30 -2.09 2.92; H8 1.85 -3.57 2.15; H9 0.15 -3.43 2.68; C10 -2.28 0.46 2.49; H11 -3.24 0.63 1.99; C12 -1.41 1.49 2.95; H13 -1.52 2.56 2.76; C14 -0.42 0.89 3.77; H15 0.40 1.40 4.26; C16 -0.68 -0.51 3.81; H17 -0.10 -1.25 4.36; C18 -1.82 -0.78 3.01; H19 -2.27 -1.75 2.84; Al(s) 0.20 -0.08 -1.39; Al(s) 0.56 -2.64 0.23; Al(s) 2.61 -0.41 0.13; Al(s) -0.42 2.50 -0.21; Al(s) -2.40 0.51 -0.33"}}, "run_times": ["a search for a fragment's poses with the learned potential PET-MAD (103 atoms): 784 s on 16 vCPUs (AMD EPYC).", "a search for a step's saddles with the learned potential PET-MAD (103 atoms): 1,857 s on 16 vCPUs (AMD EPYC).", "rev-vdW-DF2 search for a saddle and its ends in our DFT code, with the learned potential PET-MAD choosing the steps, 2 runs (103 atoms): 388 to 2,108 s each on 16 vCPUs (AMD EPYC).", "rev-vdW-DF2 relaxation of a slab in our DFT code (84 atoms): 34 s on 16 vCPUs (Intel Xeon).", "rev-vdW-DF2 single point on a slab in our DFT code, with a search for lower electronic states, 3 runs (84 to 103 atoms): 20 to 343 s each on 16 vCPUs (AMD EPYC, Intel Xeon).", "r²SCAN+rVV10 single point on a slab in our DFT code, with a search for lower electronic states, 2 runs (84 to 103 atoms): 112 to 139 s each on 16 vCPUs (AMD EPYC).", "optB88-vdW single point on a slab in our DFT code, with a search for lower electronic states, 2 runs (84 to 103 atoms): 57 to 71 s each on 16 vCPUs (AMD EPYC, Intel Xeon).", "RPBE single point on a slab in our DFT code, with a search for lower electronic states, 2 runs (84 to 103 atoms): 30 to 44 s each on 16 vCPUs (AMD EPYC, Intel Xeon).", "searches for saddles and their ends with a learned potential, and not DFT (103 atoms): 26 s on one shared H100.", "rev-vdW-DF2 force constants of an adsorbate by finite differences in our DFT code, 4 runs (103 atoms): 408 to 1,622 s each on 16 vCPUs (AMD EPYC, Intel Xeon)."]}